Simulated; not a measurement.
{"formula": "WFe3", "space_group": "Fm-3m", "property": "relaxed structure and formation energy", "method": {"name": "r²SCAN", "program": "dft", "known_error": "On magnetic metals in our tests, it missed measured formation enthalpies by 0.08 eV per atom and volumes by 2% on average. Its competing phases and elements may have used any of our builds. Put on one zero, their energies agreed within 0.13 meV per atom in nine of ten, but about one magnetic run in fifty ended in another state."}, "notes": ["A learned potential took the relaxation's first steps, and DFT finished it. No distortion of lower symmetry was looked for, except any that an order of spins or orbitals brings, so the crystal may be unstable against one.", "The values with spin–orbit coupling rest on a further run, with no atom moved and the spins started along c. All the others leave it out.", "The hull is built from a list of measured and predicted phases of these elements, in the same method. Most of those were relaxed by a learned potential and then loosely by DFT, which in a few left the potential's cell as it was.", "In our tests the cohesive energies of 22 transition metals missed by 0.4 eV per atom on average, and a compound carries its elements' errors in proportion.", "The states at the Fermi level are averaged over about 0.1 eV.", "A label such as Fe1 counts that element's sites, in the structure's order.", "The formation energy is relative to bcc W and ferromagnetic bcc Fe.", "r²SCAN puts the magnetic metals Cr, Fe and Co too low in energy beside many of their compounds, so one that has been made can seem unstable, most of all where that element is among its competing phases. In our tests, the formation energies of CoSb, Co₂P, Zr₂Co, HfCo₂, FeGe, FeSi and Cr₃Si lay about 0.1 to 0.2 eV per atom above measured ones, but those of Pt's alloys with Cr or Fe (CrPt₃, FePt, FePt₃ and Fe₃Pt) lay about as far below.", "r²SCAN can give a metal moments that are too large, or that the real one lacks, and can choose the wrong order."], "structure": {"cell": {"a": 5.855}, "sites": [["W", "4a", 0, 0, 0], ["Fe", "4b", 0.5, 0.5, 0.5], ["Fe", "8c", 0.25, 0.25, 0.25]], "relaxed_in": "r²SCAN", "before_relaxation": {"source": "a calculated one from the Open Quantum Materials Database", "space_group": "Fm-3m", "cell": {"a": 5.831}, "sites": [["W", "4a", 0, 0, 0], ["Fe", "4b", 0.5, 0.5, 0.5], ["Fe", "8c", 0.25, 0.25, 0.25]]}}, "values": {"formation_energy_eV_per_atom": 0.118, "energy_above_hull_meV_per_atom": 118, "cohesive_energy_eV_per_atom": 5.37, "band_gap_eV": 0.0, "states_at_fermi_level_per_eV_per_atom": 0.62, "unenhanced_sommerfeld_coefficient_mJ_per_K2_per_mol_of_atoms": 1.47, "density_g_per_cm3": 11.63, "volume_Å3_per_atom": 12.54, "magnetic_order": "ferromagnetic", "kind_of_order_is_decided_in_this_method": true, "net_moment_μB_per_formula_unit": 6.47, "formation_energy_with_spin_orbit_eV_per_atom": 0.124, "band_gap_with_spin_orbit_eV": 0.0, "states_at_fermi_level_with_spin_orbit_per_eV_per_atom": 0.66, "dimensions_of_bonding": 3, "is_polar": false, "nearest_neighbours_Å": {"Fe–Fe": 2.54, "W–Fe": 2.54}, "neighbours": {"W": "14 Fe (8 at 2.54 and 6 at 2.93 Å)", "Fe1": "8 Fe at 2.54 Å and 6 W at 2.93 Å", "Fe2": "10 Fe (4 at 2.54 and 6 at 2.93 Å) and 4 W at 2.54 Å"}, "lowest_mixture_of_other_formulas": [{"formula": "Fe", "share_of_atoms": 0.75}, {"formula": "W", "share_of_atoms": 0.25}], "energy_above_that_mixture_meV_per_atom": 118}, "notes_on_the_results": {"notes": ["Another structure of this formula, one from the Materials Project in space group Cmcm, lies 93 meV per atom above the crystal."]}, "run_times": {"relaxation_and_ground_state": ["The learned potential PET-OMat, first guess at the structure, which DFT may not use (4 atoms): 10 s on 4 vCPUs (AMD EPYC).", "r²SCAN single point, 4 runs (4 atoms, spin-polarised): from 5 s (9×9×9 k-mesh, light settings) to 10 s (6×6×6 k-mesh) on 4 vCPUs, summing to 25 s.", "r²SCAN relaxation (4 atoms, 9×9×9 k-mesh, spin-polarised, 6 steps): 8 s on 4 vCPUs (Intel Xeon).", "r²SCAN relaxation, 3 runs (spin-polarised): from 8 s (4 atoms, 16×16×16 k-mesh, 4 steps) to 13 s (8 atoms, 392 k-points, 8 steps) on 16 vCPUs (AMD EPYC), summing to 32 s.", "r²SCAN single point, 13 runs: from 3 s (4 atoms, 9×9×9 k-mesh, light settings) to 42 s (8 atoms, 864 k-points, spin-polarised) on 4 vCPUs, summing to 2.1 min.", "r²SCAN single point (16 atoms, 216 k-points, spin-polarised, light settings): 12 s on 16 vCPUs (AMD EPYC).", "r²SCAN single point with band energies (4 atoms, 16×16×16 k-mesh, bands at 145 k-points, spin-polarised): 16 s on 4 vCPUs (Intel Xeon).", "r²SCAN single point with density of states (4 atoms, 14×14×14 k-mesh, spin-polarised): 13 s on 4 vCPUs (Intel Xeon).", "r²SCAN+SOC single point with density of states (4 atoms, 14×14×14 k-mesh): 15 s on 16 vCPUs (AMD EPYC).", "Together these used 29 vCPU-minutes."]}}